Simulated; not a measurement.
{"formula": "GeO2", "space_group": "P4_2/mnm", "property": "point defect", "of": {"defect": "Mn on Ge's site"}, "method": {"name": "HSE06 supercell at one k-point, with the atoms relaxed from where r²SCAN left them after a search in PBEsol, and corrected for its size, with r²SCAN's changes of energy in a larger supercell of 234 atoms", "program": "VASP 6.6.1, with our DFT code for the band gap and the permittivities, and pydefect 0.10.1 for the correction", "known_error": "Twelve levels of V to Ni in five semiconductors, none an oxide or halide, lay 0.2 eV too near the valence band on average and up to 0.75; those tests had no larger supercell and no relaxation in the hybrid."}, "notes": ["Charges from +3 to −1 were calculated, in a supercell of 96 atoms whose images lie 10.5 Å apart. There, at one mean-value k-point, away from Γ, VASP relaxed 27 defect structures with PBEsol, and then, with r²SCAN, the best at each charge that the defect held. A relaxation stops, often at its first step in the second functional, once it is predicted to gain under 4 meV more in the first or 8 meV in the second, and that gain is counted. One that runs out of steps may have up to 50 meV left. The size correction (after Kumagai and Oba) uses a static permittivity of 10.4 to 14.1 by axis.", "Where Mn has a partly filled d or f shell, its levels are less sure, since its starting structures and spins are r²SCAN's, and a hybrid too can misplace such a shell.", "Only the nearest neighbours are listed, so longer bonds may be left out.", "The remaining notes are on the crystal's structure and ground state.", "The gap in r²SCAN is typically 20 to 30% too narrow, by our tests."], "caution": "Some of these results are doubtful; see the notes after them.", "structure": {"cell": {"a": 4.411, "c": 2.87}, "sites": [["Ge", "2a", 0, 0, 0], ["O", "4f", 0.306, 0.306, 0]], "relaxed_in": "r²SCAN", "starting_structure": "a measured one from the Crystallography Open Database"}, "values": {"host_band_gap_eV": 3.76, "stable_charges": [0, -1], "transition_levels": [{"charges": "0/-1", "above_valence_band_eV": 2.53, "below_conduction_band_eV": 1.23}], "capture_of_a_carrier": {"charge_before": -1, "captures": "hole", "zero_phonon_line_eV": 2.53, "relaxation_energy_eV": 1.02, "mean_phonon_energy_meV": 87, "huang_rhys_factor": 11.8, "classical_barrier_to_nonradiative_capture_eV": 0.56, "emission_peak_if_radiative_eV": 1.51, "emission_width_at_300_K_eV": 0.73}}, "ground_state": {"method": "r²SCAN", "program": "our DFT code", "energy_above_hull_meV_per_atom": 0, "magnetic_order": "none"}, "notes_on_the_results": {"notes": ["VASP then relaxed the perfect cell and three of the defect's structures in HSE06, on the same lattice. The perfect cell's atoms hardly moved. The valence-band top is the perfect cell's highest level, moved by r²SCAN's step from its k-point to the true top. The gap of 3.76 eV is HSE06's by our DFT code on r²SCAN's structure, plus the 0.02 eV by which relaxing widened it at the cell's k-point.", "With r²SCAN, VASP also relaxed the states that are stable or nearly so in a larger supercell, of 234 atoms whose images lie 13.5 Å apart, and corrected them likewise. That changed their energies by −0.02 eV at 0 and −0.02 eV at −1. HSE06 wasn't run in that cell, and its energies at those charges are given the same changes.", "As the Fermi level rises through the gap, the defect's charge goes from 0 to −1. (0/−1) lies 2.53 eV above the valence-band top and 1.23 eV below the conduction-band bottom. No positive state was found to be stable in the gap.", "Counting from the valence-band top, the study from r²SCAN's energies, in HSE06's gap of 3.74 eV on r²SCAN's structure, has (0/−1) at 3.20 eV.", "At a charge of 0, with three unpaired electrons and 97% of the atoms' spin on one Mn, it has 6 O at 1.88 Å, where Ge had 6 O at 1.87 to 1.91 Å. At a charge of −1, with four unpaired electrons and 95% of the atoms' spin on one Mn, it has 6 O at 1.91 to 2.02 Å, where Ge had 6 O at 1.87 to 1.91 Å.", "The defect's own relaxation in HSE06 gained −0.14 eV at +1, 0.00 eV at 0 and 0.00 eV at −1.", "At a charge of −1 the defect can capture a hole from the valence-band top, which frees 2.53 eV. The atoms then move, by 1.1 amu^½ Å in mass-weighted distance, and give 1.02 eV to phonons, so the emission peaks at 1.51 eV. Of that relaxation, 0.34 eV is the correction for the cell's size, mostly for the ions' polarisation beyond it. The motion and its forces are only those within the cell. By the forces that set off that motion, the phonons' mean energy is 87 meV, and so the Huang–Rhys factor is 12. That makes the band 0.70 eV wide at half its height in the cold, and 0.73 eV at 300 K. The two states' parabolas cross 0.56 eV up, which is the classical barrier to capture without light. Any error in HSE06's gap passes into these energies. Stiff modes rule the phonons' mean energy, so the Huang–Rhys factor is a lower bound. This isn't the light of a transition within Mn's own d or f shells, which wasn't calculated. In our one test, HSE06 put the emission of C in GaN 0.6 eV too low.", "HSE06 often makes so wide a gap too narrow, by a few tenths of an eV or, in the widest, by over 2 eV, so levels may lie further from one edge or both than is given, and one just inside the true gap may be missed."]}, "run_times": {"this_property": ["Our DFT code, r²SCAN single point (6 atoms, 160 k-points): 4 s on 4 vCPUs (AMD EPYC).", "Our DFT code, HSE06 single point (6 atoms, 200 k-points): 10 s on 16 vCPUs (AMD EPYC).", "Our DFT code, r²SCAN single point with band energies (6 atoms, 490 k-points, bands at 4 k-points): 6 s on 4 vCPUs (AMD EPYC).", "Our DFT code, r²SCAN DFPT Γ-point phonons, permittivity and Born charges with their ground state (6 atoms, 250 k-points, 250-point k-mesh for the density and further k-points of its own for the field's response): 24 s on 4 vCPUs (AMD EPYC).", "pydefect, finite-size charge corrections, 30 runs: 1 to 3 s each on 4 vCPUs, summing to 70 s.", "Its runs, timed or not, include those on the perfect crystal, and the semilocal search for the defect's structures."]}}